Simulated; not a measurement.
{"formula": "YbPdGe", "space_group": "Imm2", "property": "plasma frequency and Fermi velocity", "method": {"name": "r²SCAN", "program": "The DFT code and BoltzTraP2 26.3.1", "known_error": "In our tests on 28 metals, its plasma frequencies missed the measured ones by 13% in the median and were mostly too high, most of all in the magnets Fe and FeSn, at 1.7 and 2.6 times the measured."}, "notes": ["BoltzTraP2 interpolated the bands from 268 irreducible k-points. The sums over the Fermi surface are at 300 K, without spin–orbit coupling. The plasma frequency is Drude's, unscreened. All electrons are taken to have one mean free path λ, which isn't calculated. Correlations that make electrons heavier are left out.", "These are the figures of the magnetic order that is given, and can change much with that order.", "The remaining notes are on the crystal's structure and ground state.", "A real form can lie above another if it is made at high pressure or temperature. DFT can also misrank two forms, as r²SCAN puts rutile above anatase, and hcp Co above bcc.", "r²SCAN binds trivalent Yb too weakly, by about 0.6 eV for each Yb atom beyond its usual error, and divalent YbCl₂ by 0.4, in our tests against measurement. It also puts Yb's filled 4f levels too high, which narrows the gap of a compound of divalent Yb or closes it."], "caution": "The crystal's structure or ground state is in some doubt; see the notes after the results.", "structure": {"cell": {"a": 4.386, "b": 21.026, "c": 7.515}, "sites": [["Yb", "2a", 0, 0, 0], ["Yb", "2b", 0, 0.5, 0.0888], ["Yb", "4d", 0, 0.1652, 0.0912], ["Yb", "4d", 0, 0.3323, 1.0003], ["Pd", "4d", 0, 0.0711, 0.3794], ["Pd", "4d", 0, 0.2316, 0.7127], ["Pd", "4d", 0, 0.3962, 0.3774], ["Ge", "4d", 0, 0.0988, 0.7079], ["Ge", "4d", 0, 0.2669, 0.3846], ["Ge", "4d", 0, 0.4369, 0.7066]], "relaxed_in": "r²SCAN", "starting_structure": "a calculated one from the Materials Project"}, "values": {"plasma_frequency_eV": 2.13, "rms_fermi_velocity_1e5_m_per_s": 1.6, "resistivity_times_mean_free_path_1e-16_ohm_m2": 20.8, "lowest_plasma_frequency_eV": 1.56, "highest_plasma_frequency_eV": 2.85, "resistivity_times_mean_free_path_along_best_axis_1e-16_ohm_m2": 11.4, "resistivity_times_mean_free_path_along_worst_axis_1e-16_ohm_m2": 38.5, "spin_polarisation_of_current_percent": 6}, "ground_state": {"method": "r²SCAN", "program": "dft", "energy_above_hull_meV_per_atom": 8, "magnetic_order": "ferrimagnetic", "kind_of_order_is_decided_in_this_method": false}, "notes_on_the_results": {"notes": ["The plasma frequency is 2.85 eV along a, 1.74 along b and 1.56 along c, with a root mean square of 2.13.", "The resistivity times λ is 11.4 × 10⁻¹⁶ Ω m² along a, 32.5 along b and 38.5 along c, with a harmonic mean of 20.8.", "The mean plasma frequency is 1.55 eV for the majority spin and 1.46 eV for the minority spin, which add in squares. In these sums the two spins have 0.60 and 0.70 states per eV and atom, with root-mean-square velocities of 1.72 and 1.49 × 10⁵ m/s. With one relaxation time, the current's spin polarisation is 6%, in favour of the majority spin.", "The remaining notes are on the crystal's structure and ground state.", "The crystal lies 8 meV per atom above another structure of this formula, one built by analogy with a form of HoPdGe, in space group Pmmn.", "The magnetic order is undecided, since the lowest states are too close to rank with confidence. DFT often gives a metal weak moments that the real one lacks, so this one's may not be real.", "Spin–orbit coupling takes the ground state's density of states at the Fermi level from 1.23 to 2.50 per eV per atom. So large a change may come from a sharp peak, and is then unreliable.", "Spin–orbit coupling takes the ground state's largest spin moment from 0.33 to 0.15 μB."]}, "run_times": {"this_property": ["r²SCAN single point with band energies, 8 runs (18 atoms, 288 k-points, spin-polarised): from 93 s (bands at 48 k-points) to 3.4 min (bands at 160 k-points) on 16 vCPUs, summing to 21 min.", "BoltzTraP2, band interpolation and Boltzmann transport, 3 runs (18 atoms, 70 bands): from 12 s (48 irreducible k-points) to 13 s (268 irreducible k-points) on 4 vCPUs (AMD EPYC), summing to 37 s.", "Together these used 5.7 vCPU-hours."]}}